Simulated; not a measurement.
{"series": "Knocking N, kicked with any ligands of its own, off aminated monoclinic HfO₂(001), with 3.8 bridging NH₂ and 3.8 bridging OH per nm², along the normal, after a modification (6 in the cell, or 5.7 per nm²)", "what_changes": "the modifier, and with it the site", "about": "These values are gathered from the members' own records, and the series may have further members that aren't given here. A pair of members is compared in the methods that have both. The methods disagree on it if two put it in opposite orders, each by more than any stated margin, and it's otherwise too close to tell if one is within that margin. Signs are counted likewise. A percentage is null where the mean size is within the margin. Agreement between methods doesn't show that they're right.", "quantities": [{"quantity": "the least kick that takes it off, in eV", "methods_and_checks": ["Molecular dynamics in r²SCAN in VASP, on few k-points, with each threshold found to within 3%. Where surfaces are compared, each has one site, chosen for its few bonds to the host, and beside a foreign atom if any is. It needn't be the easiest site. A group's atoms all get the same velocity, and the threshold for a recoil of just one of them could be quite different. A sample was searched again in other functionals. Three thresholds in r²SCAN were checked against electron-beam damage. A threshold's largest part is the energy to free an atom, which was checked by 24 elements' cohesive energies, without zero-point or spin–orbit terms. In r²SCAN those are a mean of 0.36 eV (6%) off, and the differences between elements 0.51 eV (25%), of which 94% have the right sign. The three thresholds meet the marks that were set beforehand, and those differences miss theirs, of 20%. Neither check has a surface of this sort, so it's unchecked."], "members": [{"member": "added HCl: NH₄ from atom 65, with 0 bonds to the rest", "note": "NH₃(ClH) leaves. Its own record lists doubts.", "r²SCAN": 1.15}, {"member": "added HF: NH₃ from atom 76, with 0 bonds to the rest", "r²SCAN": 0.593}]}, {"quantity": "the frozen removal energy, in eV", "methods_and_checks": ["In VASP, on few k-points. The energy to take the kicked atoms far away with every atom frozen, theirs and the slab's, as single points on the r²SCAN structure. The slab and the free atoms are each neutral, and each the lowest that a few starting spins led to. The other methods start from r²SCAN's electronic states, and only rVV10 has long-range dispersion. Nothing relaxes, so it's more than a desorption energy. It can't be measured."], "members": [{"member": "added HCl: NH₄ from atom 65, with 0 bonds to the rest", "note": "Its own record lists doubts.", "r²SCAN": 5.59, "r²SCAN+rVV10": 5.75, "PBEsol": 5.43, "RPBE": 4.75, "HSE06": 5.66}, {"member": "added HF: NH₃ from atom 76, with 0 bonds to the rest", "r²SCAN": 0.7, "r²SCAN+rVV10": 0.8, "PBEsol": 0.75, "RPBE": 0.42, "HSE06": 0.63}], "agreement": {"margin": 0.1, "all methods": {"on_each_member's_sign": {"agree": 2, "disagree": 0}, "on_each_pair's_order": {"agree": 1, "disagree": 0}}, "r²SCAN+rVV10 against r²SCAN": {"on_each_member's_sign": {"agree": 2, "disagree": 0}, "on_each_pair's_order": {"agree": 1, "disagree": 0}, "mean_difference": 0.13, "mean_absolute_difference_as_percent_of_the_mean_size": 4.1, "mean_absolute_difference_in_changes_between_members_as_percent_of_their_mean_size": 1.2}, "PBEsol against r²SCAN": {"on_each_member's_sign": {"agree": 2, "disagree": 0}, "on_each_pair's_order": {"agree": 1, "disagree": 0}, "mean_difference": -0.055, "mean_absolute_difference_as_percent_of_the_mean_size": 3.3, "mean_absolute_difference_in_changes_between_members_as_percent_of_their_mean_size": 4.3}, "RPBE against r²SCAN": {"on_each_member's_sign": {"agree": 2, "disagree": 0}, "on_each_pair's_order": {"agree": 1, "disagree": 0}, "mean_difference": -0.56, "mean_absolute_difference_as_percent_of_the_mean_size": 17.8, "mean_absolute_difference_in_changes_between_members_as_percent_of_their_mean_size": 11.5}, "HSE06 against r²SCAN": {"on_each_member's_sign": {"agree": 2, "disagree": 0}, "on_each_pair's_order": {"agree": 1, "disagree": 0}, "mean_difference": 0.0, "mean_absolute_difference_as_percent_of_the_mean_size": 2.2, "mean_absolute_difference_in_changes_between_members_as_percent_of_their_mean_size": 2.9}}}]}